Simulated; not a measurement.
{"formula": "BaSr3Ga2", "space_group": "Pmc2_1", "property": "orbital make-up of the electronic states", "method": {"name": "r²SCAN, with Löwdin's projections of the states", "program": "our DFT code", "known_error": "In our tests on 61 crystals, our DFT code and VASP agreed within 0.05 eV on a centre and 1 point on a share nine times in ten, but another choice of orbitals often changes a share by 10 to 60% of itself, and typically moves a centre by 0.1 eV, or by 0.3 for an early metal's d and 0.7 for a metal's p."}, "notes": ["Our DFT code projects the states on free atoms' orbitals, made orthogonal by Löwdin's method, and our own script averages over energy, so counts and shares are approximate.", "A shell's centre is the mean energy of the middle 80% of its filled states, over all its element's atoms, and its marks are the means around their 10% and 90% points. Its count includes its share of the bonds, so a formally empty shell has one too.", "Energies are from the Fermi level, and states are counted down to −17 eV. A shell may have gaps between its marks, so its centre is a mean and needn't be a level. Weight in a distant band can pull a mark far out, and the centre too.", "Densities of states are of both spins, and are converged to about 5%, except beside narrow peaks and in dips. Those at the Fermi level are averaged over about 0.1 eV, so beside a steep edge they take in its tail.", "The rest of the states lies in shells that aren't named, such as most elements' outer s, or in no orbital, as between the atoms. Most metals' empty p shells aren't projected on, so their neighbours' counts and shares take in part of that weight.", "The empty d shells of Ba and Sr are projected on for the shares, and not for the counts.", "The d shells of Ba and Sr are wide enough to take in part of the neighbours' states, so their weight at the Fermi level can be too high.", "These states are calculated without spin–orbit coupling, which would split Ba 5p."], "caution": "The crystal's structure or ground state is in some doubt; see the notes after the results.", "values": {"filled_shells": {"Ba 5p": {"electrons_per_atom": 6.0, "centre_eV": -14.17, "lower_mark_eV": -14.3, "upper_mark_eV": -14.0}, "Ga 4s": {"electrons_per_atom": 1.7, "centre_eV": -5.49, "lower_mark_eV": -6.0, "upper_mark_eV": -3.9}, "Ga 4p": {"electrons_per_atom": 3.3, "centre_eV": -0.81, "lower_mark_eV": -1.8, "upper_mark_eV": -0.2}}, "states_at_the_fermi_level_per_eV_per_atom": 0.55, "mean_states_per_eV_per_atom_in_ranges_from_the_fermi_level": {"−1.5 to 0 eV": 0.82, "−0.3 to 0 eV": 1.08, "0 to 0.3 eV": 0.3, "0 to 1.5 eV": 0.97}, "shares_at_the_fermi_level_percent": {"Ga 4p": 56, "Sr 4d": 29, "Ba 5d": 8, "Ga 4s": 1, "the rest": 6}, "states_at_the_fermi_level_per_eV_per_atom_of_its_element": {"Ba 5d": 0.26, "Sr 4d": 0.32, "Ga 4s": 0.011, "Ga 4p": 0.92}}, "structure": {"cell": {"a": 4.408, "b": 11.269, "c": 9.464}, "sites": [["Ba", "2a", 0, 0.0723, 0], ["Sr", "2a", 0, 0.3045, 0.3306], ["Sr", "2b", 0.5, 0.204, 0.6616], ["Sr", "2b", 0.5, 0.4349, 0.9963], ["Ga", "2a", 0, 0.4127, 0.7082], ["Ga", "2b", 0.5, 0.0933, 0.2903]], "relaxed_in": "r²SCAN", "starting_structure": "a calculated one from the Alexandria database"}, "ground_state": {"method": "r²SCAN", "program": "our DFT code", "energy_above_hull_meV_per_atom": 61, "magnetic_order": "antiferromagnetic"}, "notes_on_the_results": {"notes": ["Within 1.5 eV of the Fermi level the density of states, per eV and atom and averaged over about 0.1 eV, is highest (1.50) at +0.70 eV. Within 1.5 eV of the Fermi level it is lowest (0.26) at +0.15 eV.", "The remaining notes are on the crystal's structure and ground state.", "Only some starts reach its moments, and DFT often gives such a metal moments that the real one lacks, so this one's may not be real."]}, "run_times": {"this_property": ["Our DFT code, r²SCAN single point with density of states, 2 runs (24 atoms, 4×4×4 k-mesh, 336-point k-mesh for the density of states, spin-polarised): 6.4 to 12 min each on 16 vCPUs (AMD EPYC).", "Of these, the runs added for the analysis of the shells (methods run: r²SCAN) used 1.7 vCPU-hours.", "Of these, the runs added for the analysis of the Fermi level (methods run: r²SCAN) used 3.2 vCPU-hours.", "A calculation may also rest on runs that weren't added for it."]}}